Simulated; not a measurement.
{"formula": "Co(C12H12O2N2)(N3)2", "space_group": "P2_1/c", "property": "a calculation that gave no result", "of": {"calculation": "a search for hops in a learned potential", "settings": {"ion": "H", "by": "interstitial", "charge": 1}}, "method": {"name": "a search for hops in a learned potential, for the crystal as relaxed in r²SCAN+rVV10", "program": "UPET 0.3.1, and the DFT code"}, "notes": ["The remaining notes are on the crystal's structure and ground state.", "r²SCAN makes azides too stable beside N₂. So an azide can seem stable though the real one would release energy by giving off N₂.", "Without a U, the gap in r²SCAN+rVV10 of a compound with moments on an open d shell can be several times too narrow.", "r²SCAN+rVV10 can choose the wrong magnetic order, or give one to a crystal that really has none."], "caution": "The crystal's structure or ground state is in some doubt; see the notes after the results.", "structure": {"cell": {"a": 10.765, "b": 6.532, "c": 9.721, "beta": 109.25}, "sites": [["Co", "2a", 0, 0, 0], ["C", "4e", 0.1989, 0.1504, 0.6211], ["C", "4e", 0.2581, 0.0548, 0.2538], ["C", "4e", 0.3076, 0.0472, 0.7128], ["C", "4e", 0.3658, 0.1483, 0.3527], ["C", "4e", 0.3944, 0.1488, 0.8316], ["C", "4e", 0.4845, 0.5485, 0.5655], ["O", "4e", 0.3871, 0.7016, 0.5166], ["N", "4e", 0.0167, 0.7351, 0.6554], ["N", "4e", 0.0627, 0.7227, 0.2781], ["N", "4e", 0.1103, 0.6759, 0.402], ["N", "4e", 0.1742, 0.1516, 0.1389], ["H", "4e", 0.1299, 0.0733, 0.5285], ["H", "4e", 0.24, 0.6054, 0.7664], ["H", "4e", 0.3256, 0.6089, 0.1867], ["H", "4e", 0.2987, 0.6438, 0.4772], ["H", "4e", 0.4263, 0.0593, 0.4433], ["H", "4e", 0.4531, 0.0758, 0.1226]], "relaxed_in": "r²SCAN+rVV10", "starting_structure": "a measured one from the Crystallography Open Database"}, "ground_state": {"method": "r²SCAN+rVV10", "program": "dft", "energy_above_hull_meV_per_atom": 294, "magnetic_order": "antiferromagnetic"}, "notes_on_the_results": {"notes": ["No barrier is given for interstitial H⁺, since the search in the learned potential failed to reach the saddle of a hop that may decide the barrier. So DFT had no sound path to calculate. The search ran in the learned potential PET-OMat, in a supercell of 140 atoms that repeats every 11.7 Å, with the crystal's lattice held. The interstitial and its saddles were then relaxed again in a cell of 280 atoms (12.6 Å), whose energies are given. The potential has no notion of charge. The interstitial can rest in several forms. Form A is spread out, with 4 H atoms off their sites in place of 3, whose sites span 4.87 Å (1 atom of C has moved 1.0 Å). Form B, which is 0.16 eV higher, is a pair of H atoms 2.18 Å apart that share one H4 site. Form C, which is 0.23 eV higher, is at (0.17, 0.01, 0.33), with 1 C at 1.11 Å, 1 more C at 2.10 Å, 2 N at 2.10 to 2.35 Å and 1 H at 1.73 Å. Form D, which is 0.25 eV higher, is a pair of H atoms 1.64 Å apart that share one H1 site. Form E, which is 0.27 eV higher, is a pair of H atoms 2.15 Å apart that share one H4 site. Form F, which is 0.33 eV higher, is at (0.46, 0.04, 0.35), with 1 C at 1.11 Å and 1 H at 1.70 Å. Form H, which is 0.43 eV higher, is at (0.09, 0.26, 0.34), with 1 N at 1.03 Å. Form J, which is 0.45 eV higher, is at (0.73, 0.11, 0.25), with 1 C at 1.11 Å and 2 H at 1.68 to 1.95 Å. Form K, which is 0.44 eV higher, is at (0.87, 0.32, 0.02), with 1 N at 1.03 Å and 1 H at 1.88 Å. Form L, which is 0.42 eV higher, is at (0.08, 0.62, 0.08), with 1 N at 1.03 Å, 1 more N at 1.88 Å and 2 H at 1.98 to 2.26 Å. Form G is 0.31 eV higher, I is 0.43 eV higher, M is 0.58 eV higher, N is 0.61 eV higher and O is 0.58 eV higher. Energies are counted from the interstitial's lowest form. The interstitial's lowest hops are one from form B to form E, of 1.55 Å, with its saddle at 0.27 eV; one from form E to form K, in which 2 atoms move together, by 1.69 and 1.59 Å, at 0.52 eV; one from form C to form L, of 3.21 Å, at 0.61 eV; one from form L to form K, of 1.35 Å along ⟨1 1 −2⟩, at 0.81 eV; one from form L to form H, in which 2 atoms move, but not in step, by 2.15 and 1.51 Å, at 0.90 eV. Of 160 candidate hops, 17 were followed to a saddle. The search dropped 32 of the 160 beforehand, for lying over about 5 eV halfway or for sliding to another resting place. As the potential relaxes them, without DFT, the hops that it followed to a saddle cross the crystal along c at 1.20 eV, which is at best an upper limit. That figure doesn't count as a value. Halfway along, and roughly relaxed by the potential in the smaller cell, 4 hops whose saddles weren't reached lie at 0.30 eV (though its saddle is probably over 0.36), 0.47 eV, 0.54 eV and 0.61 eV. The search broke down there, so that is no result. One of their bands had its highest image at 1.94 eV when given up, which is no result either. Every barrier, place, length and energy here, but the perfect crystal's, comes from structures that the learned potential relaxed and DFT didn't. Fixed settings of the search for hops, unless a run says otherwise: BFGS relaxes the defect's forms to 0.015 eV/Å or for 150 steps, whichever comes first. Each hop is first relaxed halfway along, in up to 5 of the roomiest ways past the atoms in between. Only hops that may bear on a barrier, and a few more, get a band, by one of those ways. Another way gets one only if its middle lies below that band's top, so a lower way can be missed. A band starts with 5 to 9 images between its ends, and has springs of 1 eV/Å² and the improved tangent. FIRE moves it to 0.3 eV/Å or for 25 steps, and then, with its top image climbing and looser limits for the others, to 0.04 eV/Å or for 80 steps. A band that passes a resting place is split there. A top image that hasn't settled is then moved on its own, by BFGS. A hop is given up if its ends relax to other places, if over 0.12 eV/Å is left on its top image, or if an atom jumps over 2.2 Å between images. In a larger cell BFGS relaxes each form and saddle to 0.01 eV/Å or for 110 steps, with a saddle kept from moving along its unstable mode, or along its band if none is found. It counts as lost there if its fastest atom's distance to one of its 4 nearest neighbours changes by over 0.3 Å. Any band still running 120 minutes into the search is stopped, and so is any relaxation at 180 minutes. Fixed settings of the denser bands in PET-OMat: up to 12 hops that still have no saddle, and may decide the easiest path or the barrier that was asked for, get such bands from two starts, and keep the lower. Those have 7 to 35 images between their ends, whatever number the run has set, and springs of 5 eV/Å². FIRE moves them whole for up to 250 steps, and only then do their top images climb, by BFGS. They are given up 220 minutes into the search, and in this potential the search's other two limits on time are 180 minutes longer than usual. Within one search, any second potential only recalculates the energies, with no atom moved, and its figures aren't given here.", "The remaining notes are on the crystal's structure and ground state.", "Its volume ends 6% smaller than in the measured structure from which it began."]}, "run_times": {"this_calculation": ["The learned potential PET-OMat, relaxations and nudged elastic bands for an interstitial's hops, then single points of the smaller cell in MACE-MPA-0 (141 atoms, at least 17 paths, minima and saddles relaxed again with 281 atoms): 5.3 h on 16 vCPUs (Intel Xeon)."]}}